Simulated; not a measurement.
{"formula": "PdRuF5", "space_group": "P-1", "property": "magnetic ground state among collinear orders", "method": {"name": "r²SCAN", "program": "dft", "known_error": "On oxides and halides that come out as metals without a U in our tests, it told rightly whether a magnet has a net moment or is an antiferromagnet in 25 of 44, and gave moments to 32 of 38 that have no magnetic order. Its competing phases and elements may have used any of our builds. Put on one zero, their energies agreed within 0.13 meV per atom in nine of ten, but about one magnetic run in fifty ended in another state."}, "notes": ["The moments are spins alone, and a site's is that within a sphere whose radius is about 0.4 of its atom's shortest bond. That holds only a third to three quarters of a 4d or 5d ion's spin.", "A label such as Ru1 counts that element's sites, in the structure's order.", "Without a U, r²SCAN can turn an insulating oxide or halide with moments into a metal.", "r²SCAN can give a metal moments that are too large, or that the real one lacks, and can choose the wrong order."], "caution": "Some of these results are doubtful; see the notes after them.", "structure": {"cell": {"a": 5.388, "b": 5.549, "c": 7.53, "alpha": 70.09, "beta": 69.34, "gamma": 73.59}, "sites": [["Pd", "2i", 0.4976, 0.501, 0.2478], ["Ru", "1a", 0, 0, 0], ["Ru", "1b", 0, 0, 0.5], ["F", "2i", 0.0915, 0.0772, 0.7077], ["F", "2i", 0.2695, 0.6826, 0.0108], ["F", "2i", 0.2717, 0.2019, 0.9441], ["F", "2i", 0.2734, 0.6803, 0.5142], ["F", "2i", 0.2789, 0.1946, 0.3196]], "relaxed_in": "r²SCAN", "starting_structure": "a calculated one from the Alexandria database"}, "values": {"magnetic_order": "ferromagnetic", "kind_of_order_is_decided_in_this_method": true, "net_moment_μB_per_formula_unit": 3.0, "magnetisation_T": 0.36, "site_moments_μB": {"Pd": 1.16, "Ru1": 0.9, "Ru2": 0.86, "F2": 0.13, "F4": 0.12, "F5": 0.1, "F3": 0.1}, "spin_polarisation_at_fermi_level_percent": -100, "whole_band_gap_of_the_insulating_spin_eV": 1.85, "list_of_orders": [{"order": "parallel spins", "energy_meV_per_magnetic_atom": 0}, {"order": "spins opposed in none of the Pd–Pd pairs at 3.73 Å, none of the Ru1–Ru2 pairs at 3.77 Å, none of the Pd–Ru1 pairs at 3.77 Å, all of the Pd–Ru2 pairs at 3.94 Å, all of the Pd–Ru1 pairs at 3.95 Å and all of the Ru1–Ru2 pairs at 5.37 Å", "energy_meV_per_magnetic_atom": 18.6}, {"order": "spins opposed in none of the Pd–Pd pairs at 3.73 Å, none of the Ru1–Ru2 pairs at 3.77 Å, half of the Pd–Ru1 pairs at 3.77 Å, half of the Pd–Ru2 pairs at 3.94 Å, half of the Pd–Ru1 pairs at 3.95 Å and all of the Ru1–Ru2 pairs at 5.37 Å", "energy_meV_per_magnetic_atom": 20}, {"order": "spins opposed in all of the Pd–Pd pairs at 3.73 Å, all of the Ru1–Ru2 pairs at 3.77 Å, half of the Pd–Ru1 pairs at 3.77 Å, all of the Pd–Ru2 pairs at 3.94 Å, all of the Pd–Ru1 pairs at 3.95 Å and all of the Ru1–Ru2 pairs at 5.37 Å (0.7 μB on Ru)", "energy_meV_per_magnetic_atom": 42}, {"order": "Pd opposed to Ru (spins opposed in none of the Pd–Pd pairs at 3.73 Å, none of the Ru1–Ru2 pairs at 3.77 Å, all of the Pd–Ru1 pairs at 3.77 Å, all of the Pd–Ru2 pairs at 3.94 Å, all of the Pd–Ru1 pairs at 3.95 Å and none of the Ru1–Ru2 pairs at 5.37 Å)", "energy_meV_per_magnetic_atom": 50}]}, "ground_state": {"method": "r²SCAN", "program": "dft", "energy_above_hull_meV_per_atom": 78}, "notes_on_the_results": {"notes": ["By their coarse meshes of k-points, the list's energies can be several meV off.", "The polarisation is averaged over about 0.1 eV, and is negative since it favours the minority spin.", "The crystal's relaxation began in space group C2/c with 14 atoms in the primitive cell, and didn't keep that symmetry.", "The pairs that F bridges at over 140° are Ru–F–Ru at 3.77 Å (141°); and Pd–F–Ru at 3.95 Å (149 to 151°).", "This is the lowest state found from 35 collinear starts. The list's distances and energies, per Pd or Ru atom, are from rougher runs with fewer k-points, on one structure close to the final one. With the two compared states relaxed and with the full k-points, the best other state (spins opposed in all of the Pd–Pd pairs at 3.73 Å, all of Ru1–Ru2 at 3.77 Å, half of Pd–Ru1 at 3.77 Å, none of Pd–Ru2 at 3.94 Å, none of Pd–Ru1 at 3.95 Å and none of Ru1–Ru2 at 5.37 Å) lies 5.2 meV per Pd or Ru atom higher. The list leaves out further states, from +21 up.", "Parallel spins gain 47 meV per Pd or Ru atom by a distortion that changes the crystal's symmetry, to which an opposed order led, and the comparison allows for that.", "It is a half-metal, with its gap in the majority spin.", "The ground state leaves out spin–orbit coupling, which is strong on Ru, and can change or remove the moments, and with them the order and any gap."]}}